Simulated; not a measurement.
{"formula": "Sm3(BO3)S3", "space_group": "P-1", "property": "large polarons", "method": {"name": "r²SCAN, by Fröhlich's model and Feynman's solution of it, from the band masses, the Born charges and the vibrations at Γ", "program": "our DFT code", "known_error": "In our tests on six simple semiconductors and halides, the electrons' coupling lay within 20% of the value that follows from measurements in five (listed by Devreese, arXiv:cond-mat/0004497) and was half of it in CuCl (whose measured phonon we took from memory), and holes, edges of d or f bands and compounds of Pb, Bi or Po weren't tested; none of those tests used our PAW files with 4f in the core."}, "notes": ["With 4f held in the core, the band edges are those of the other electrons, and the real crystal may have a 4f level between them.", "Masses are in electron masses, at the polar phonons' energy from each band edge, and α is the Fröhlich coupling. The model leaves out short-range forces, which can trap a carrier whatever its α.", "Here k is in the reciprocal vectors of the cell that is given.", "The remaining notes are on the crystal's structure and ground state.", "Sm is calculated as trivalent, with its 4f electrons held in the core, so their moment and levels are left out. Its PAW file is pslibrary's, regenerated with an added f projector that was set by agreement with VASP.", "Sm's empty 4f level may really lie below the conduction band, and narrow the gap.", "The gap in r²SCAN is typically 20 to 30% too narrow, by our tests."], "values": {"electron_frohlich_coupling": 1.88, "electron_polaron_binding_meV": 84, "electron_polaron_mass_m_e": 0.99, "hole_frohlich_coupling": 1.9, "hole_polaron_binding_meV": 85, "hole_polaron_mass_m_e": 1.3, "mean_longitudinal_polar_phonon_meV": 43}, "structure": {"cell": {"a": 4.03, "b": 7.663, "c": 11.272, "alpha": 91.27, "beta": 91.21, "gamma": 90.53}, "sites": [["Sm", "2i", 0.2258, 0.2408, 0.0051], ["Sm", "2i", 0.2302, 0.6302, 0.677], ["Sm", "2i", 0.2636, 0.1397, 0.6481], ["B", "2i", 0.3912, 0.5587, 0.1483], ["O", "2i", 0.2657, 0.6261, 0.0451], ["O", "2i", 0.2787, 0.4017, 0.1892], ["O", "2i", 0.324, 0.365, 0.8027], ["S", "2i", 0.2372, 0.6261, 0.4172], ["S", "2i", 0.2524, 0.9402, 0.8606], ["S", "2i", 0.2535, 0.1159, 0.3949]], "relaxed_in": "r²SCAN", "starting_structure": "a calculated one from the Materials Project"}, "ground_state": {"method": "r²SCAN", "program": "our DFT code", "energy_above_hull_meV_per_atom": 0, "magnetic_order_without_4f_moments": "none"}, "notes_on_the_results": {"notes": ["ε∞ is 5.41 and ε₀ is 14.9, and 1/ε∞ − 1/ε₀, as a mean over directions, is 0.118. The longitudinal polar modes that screen most lie between 33 and 75 meV.", "Electrons, at the zone-boundary point k = (0, 0, 0.5): the conductivity mass is 0.61, and α uses ⟨√m⟩² = 0.78. Summed over the polar modes, α is 1.88, and with a mean phonon of 44 meV the length √(ħ/2mω) is 10.6 Å. The polaron is bound by 84.3 meV, and its mass is 0.99. With the band's anisotropy, the coupling adds to the polaron's mass, to first order, as α = 2.44 would in a round band. By direction and band, the masses run from about 0.41 to 10 or more, so one mass stands for them only roughly. At Γ the conduction bands are within 0.03 eV of this edge, which a parabola with that conductivity mass wouldn't be, so the electrons' values are rough.", "Holes, at Γ: the conductivity mass is 0.91, and α uses ⟨√m⟩² = 0.79. Summed over the polar modes, α is 1.90, and with a mean phonon of 43 meV the length √(ħ/2mω) is 10.5 Å. The polaron is bound by 84.6 meV, and its mass is 1.3.", "Each band within 0.12 eV of an edge is calculated out to 0.4 Å⁻¹ from it, and interpolated smoothly between the calculated directions. The conductivity mass is from the carriers' mean squared speed in those bands, by Boltzmann's weights. Their kT is set to two fifths of the phonons' energy, so that a parabolic band's current would be carried at that energy.", "For the coupling and the range of masses, a band is taken as a parabola in each direction, which understates α and the polaron's mass where it flattens further out. Where it doesn't reach the phonons' energy, the parabola is fitted where it comes nearest to that, and is rough. In the coupling, a split-off band counts by its Boltzmann factor at 300 K, or is left out if it's over 0.04 eV away and flat in some direction. A polaron's mass is the conductivity mass times the factor that Feynman's whole solution gives for the ellipsoid that best fits its band."]}, "run_times": {"this_property": ["Our DFT code, r²SCAN DFPT Γ-point phonons, permittivity and Born charges with their ground state (20 atoms, 48 k-points, 240-point k-mesh for the field's response in a reduced basis): 20 min on 16 vCPUs (AMD EPYC).", "Our DFT code, r²SCAN single point with band energies, 3 runs (20 atoms, 24 k-points): from 7 s (bands at 23 k-points) to 30 s (bands at 189 k-points) on 16 vCPUs (AMD EPYC), summing to 59 s.", "Our DFT code, r²SCAN single point with band energies (20 atoms, 24 k-points, bands at 190 k-points): 43 s on 16 vCPUs (Intel Xeon).", "Together these used 5.8 vCPU-hours."]}}